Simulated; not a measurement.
{"formula": "Ba3Zr2VO9", "space_group": "C2/m", "property": "lattice thermal conductivity", "of": {"temperature_K": 300}, "method": {"name": "the phonons' Boltzmann equation with three-phonon, four-phonon and isotope scattering but none by spins, and wave-like tunnelling between branches, on forces from r²SCAN+U", "program": "The DFT code, phono3py 4.13 and FourPhonon 1.3, with our own scripts for the force constants", "known_error": "In our test of r²SCAN near 300 K on 44 crystals that are bonded in three dimensions, it lay typically 13% above single crystals' measured values and 50% above polycrystals', and one in ten was off by a factor of 2. None of those was a metal or a magnet, or held hydrogen."}, "notes": ["The crystal is taken as perfectly ordered, and any mixing of its elements on one kind of site, as in a solid solution, would usually lower the conductivity, and greatly if their masses differ widely.", "The conductivity is a mean over directions, for the perfect lattice as it is at 0 K, whether or not that survives to this temperature.", "The force constants were fitted to the forces in 48 randomly displaced supercells, with Born charges found by perturbation theory with PBEsol+U, on the crystal as relaxed in that, with a U of 2.4 eV on V.", "The strongest bonds set the cubic forces' share, which says little of a loosely held atom.", "The carriers' medians are weighted by the heat that each mode carries, and that of the free path needn't be the product of the other two. These medians follow whichever modes still carry the heat, so more scattering can raise them.", "Branches are counted from the lowest at each wavevector.", "The phonons' mesh has 490 wavevectors, and a listed mode's share of the heat is that of all its equivalent wavevectors together. The modes nearest Γ also stand for the longer waves that the mesh misses, so their shares, and those of the lowest frequencies, depend on the mesh.", "Tunnelling between branches is in the conductivity, and is left out of the shares of the heat and of the medians.", "An element's sites are numbered in the order in which the structure lists them.", "The heat capacity and the diffusivity too are the vibrations' alone.", "Wavevectors q are in the reciprocal axes of the conventional cell.", "The remaining notes are on the crystal's structure and ground state.", "r²SCAN+U can choose the wrong magnetic order, or give one to a crystal that really has none.", "A U can give moments to a compound with one d electron that really has none, as it does the metal SrVO₃, and VO₂, whose ions really pair.", "With a U, an order of the d orbitals can distort a crystal far more than it really does."], "caution": "The crystal's structure or ground state is in some doubt; see the notes after the results.", "structure": {"cell": {"a": 10.038, "b": 5.851, "c": 7.137, "beta": 90.82}, "sites": [["Ba", "2a", 0, 0, 0], ["Ba", "4i", 0.334, 0, 0.3362], ["Zr", "4i", 0.3341, 0, 0.826], ["V", "2c", 0, 0, 0.5], ["O", "2b", 0, 0.5, 0], ["O", "4e", 0.25, 0.25, 0], ["O", "4i", 0.1522, 0, 0.6569], ["O", "8j", 0.0844, 0.2442, 0.3409]], "relaxed_in": "r²SCAN+U (U = 1 eV on V)", "starting_structure": "a calculated one from the Alexandria database"}, "values": {"conductivity_W_per_m_K": 5.0, "conductivity_by_axis_W_per_m_K": {"a": 5.3, "b": 4.7, "c": 5.0}, "principal_conductivities_W_per_m_K": [4.7, 4.8, 5.5], "isotopically_pure_conductivity_W_per_m_K": 5.0, "conductivity_in_100_nm_grains_W_per_m_K": 3.9, "conductivity_by_axis_within_one_100_nm_grain_W_per_m_K": {"a": 4.3, "b": 3.7, "c": 3.8}, "frequency_below_which_heat_is_carried_in_100_nm_grains_cm-1": {"50%": 139, "90%": 283}, "percent_of_heat_by_the_lowest_three_branches_in_100_nm_grains": 40, "lattice_thermal_diffusivity_mm2_per_s": 2.0, "isochoric_heat_capacity_MJ_per_m3_K": 2.45, "heat_carriers": {"median_free_path_nm": 11, "median_speed_km_per_s": 2.9, "median_lifetime_ps": 5.2, "percent_of_heat_capacity_that_carries_half_the_heat": 1.6}, "frequency_below_which_heat_is_carried_cm-1": {"50%": 79, "90%": 257}, "percent_of_heat_by_frequency_cm-1": {"0 to 50": 27, "50 to 100": 29, "100 to 150": 9, "150 to 200": 17, "200 to 250": 8, "250 to 300": 4, "300 to 350": 3, "over 350": 3}, "percent_of_heat_by_branch": {"1": 16, "2": 18, "3": 19, "4": 2, "5": 1, "6": 1, "7 to 45": 43}, "modes_that_carry_the_most_heat": [{"branch": 3, "at": "q = (0, 0, 1/7)", "equivalent_wavevectors": 2, "frequency_cm-1": 44, "speed_km_per_s": 6.3, "lifetime_ps": 32, "percent_of_heat": 4.0}, {"branch": 3, "at": "q = (1/5, 0, 0)", "equivalent_wavevectors": 2, "frequency_cm-1": 45, "speed_km_per_s": 6.5, "lifetime_ps": 26, "percent_of_heat": 3.3}, {"branch": 3, "at": "q = (0, 1/7, 0)", "equivalent_wavevectors": 2, "frequency_cm-1": 54, "speed_km_per_s": 6.1, "lifetime_ps": 17, "percent_of_heat": 2.5}, {"branch": 3, "at": "q = (1/5, 1/7, 0)", "equivalent_wavevectors": 4, "frequency_cm-1": 68, "speed_km_per_s": 5.6, "lifetime_ps": 12, "percent_of_heat": 2.3}, {"branch": 2, "at": "q = (1/5, 1/7, −1/7)", "equivalent_wavevectors": 4, "frequency_cm-1": 46, "speed_km_per_s": 3.3, "lifetime_ps": 30, "percent_of_heat": 1.8}, {"branch": 3, "at": "q = (0, 1/7, 1/7)", "equivalent_wavevectors": 4, "frequency_cm-1": 67, "speed_km_per_s": 5.5, "lifetime_ps": 9.7, "percent_of_heat": 1.8}, {"branch": 1, "at": "q = (0, 1/7, 0)", "equivalent_wavevectors": 2, "frequency_cm-1": 30, "speed_km_per_s": 3.5, "lifetime_ps": 36, "percent_of_heat": 1.8}, {"branch": 2, "at": "q = (0, 1/7, 1/7)", "equivalent_wavevectors": 4, "frequency_cm-1": 40, "speed_km_per_s": 3.4, "lifetime_ps": 23, "percent_of_heat": 1.7}], "heat_capacity_weighted_anharmonic_linewidth_percent_of_frequency": 2.6, "cubic_forces_at_classical_thermal_displacements_percent_of_harmonic": 14, "four_phonon_percent_of_heat_carrying_phonons_scattering": 7, "tunnelling_percent_of_conductivity": 14}, "ground_state": {"method": "r²SCAN+U", "program": "dft", "energy_above_hull_meV_per_atom": 28, "magnetic_order": "antiferromagnetic"}, "notes_on_the_results": {"notes": ["The direction of the lowest principal value lies along b.", "The forces are those of the antiferromagnetic state that was calculated, at 0 K. Its spins or orbitals then have less symmetry than the crystal, so the fit averages the force constants over their domains, and misses the harmonic forces by 2.4%. Heat that the spins carry is left out, and so is their scattering of phonons. That scattering would lower the lattice's part, above all where the spins are disordered. In our test at 300 K, MnF₂, MnO and MnTe, and NiO and Fe₂O₃ with a U, came out at 0.7 to 1.4 times their measured conductivities, but Cr₂O₃ at 3.4 times.", "The conductivity would be 7% higher without four-phonon scattering, and unchanged in the relaxation-time approximation.", "Our own correction for the longest sound waves, which phono3py's mesh samples poorly, gives 11% of the conductivity.", "The grains' walls are taken to scatter every phonon. The conductivity in grains includes 0.69 W/(m K) of tunnelling, which was calculated again with the walls' scattering added to the modes' widths. The values by axis within one grain include tunnelling.", "Tunnelling isn't calculated again for the mean values without four-phonon scattering and with one isotope of each element, but is held at 0.69 W/(m K).", "By the fitted force constants, the lowest optical mode at Γ is 92 cm⁻¹, moving the atoms mostly along c, with 93% of its kinetic energy on Ba (74% on Ba1 and 18% on Ba2); and the lowest mode of the waves that double the cell, at q = (0, 0, 1/2), is 71 cm⁻¹, moving the atoms mostly along a, with 74% of its kinetic energy on Ba (43% on Ba1 and 32% on Ba2) and 20% on Zr. A mode can be low because its atoms are heavy, so these shares needn't show which atom is held most loosely.", "A separate calculation of its harmonic spectrum, by frozen waves, found no imaginary mode at its own wavevectors.", "The remaining notes are on the crystal's structure and ground state.", "The crystal's relaxation began in space group P-3m1 with 15 atoms in the primitive cell, and didn't keep that symmetry.", "The lowest calculated mixture of competing phases rests on the fitted energy of V, with which that metal's compounds are usually off by 0.1 eV for each of its atoms, and seldom by over 0.3. Alloys and other metal-rich compounds of V are left out in r²SCAN+U, and one of them might lower the mixture."]}, "run_times": {"this_property": ["Drawing of randomly displaced supercells: 2 s on 4 vCPUs (Intel Xeon).", "r²SCAN+U single point, 52 runs (spin-polarised): from 39 s (90 atoms, 6 k-points) to 15 min (150 atoms, 2×2×2 k-mesh) on 16 vCPUs, summing to 2.3 h.", "PBEsol+U single point, 2 runs (30 atoms, 24 k-points, spin-polarised): 14 to 15 s each on 16 vCPUs (AMD EPYC).", "PBEsol+U search for the lowest filling of the orbitals (30 atoms, 8 k-points, spin-polarised, light settings): 1.8 min on 4 vCPUs (AMD EPYC).", "PBEsol+U relaxation, 2 runs (30 atoms, spin-polarised): 45 s (96 k-points, 2 steps) and 52 s (24 k-points, 11 steps) on 16 vCPUs (AMD EPYC).", "PBEsol+U single point with band energies, 4 runs (30 atoms, 96 k-points, spin-polarised): from 46 s (bands at 46 k-points) to 88 s (bands at 107 k-points) on 16 vCPUs (AMD EPYC), summing to 3.9 min.", "PBEsol+U DFPT permittivity and Born charges with their ground state (30 atoms, 60 k-points, further k-points of its own for the field's response, spin-polarised): 4.3 min on 16 vCPUs (AMD EPYC).", "phono3py and FourPhonon, phonon Boltzmann transport with three-phonon scattering and randomly sampled four-phonon processes, after a fit of force constants to given forces (15 atoms, 490 three-phonon q-points): 6.3 min on 16 vCPUs (AMD EPYC).", "Together these used 42 vCPU-hours."]}}